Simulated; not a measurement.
{"series": "Defects on O's site in β-Ga2O3, at a charge of 0, as scatterers of heat", "what_changes": "the guest", "about": "These values are gathered from the members' own records, and the series may have further members that aren't given here. A pair of members is compared in the methods that have both. The methods disagree on it if two put it in opposite orders, each by more than any stated margin, and it's otherwise too close to tell if one is within that margin. Signs are counted likewise. A percentage is null where the mean size is within the margin. Agreement between methods doesn't show that they're right.", "quantities": [{"quantity": "the thermal resistivity that 1e20 defects per cm³ add at 300 K, in m K/kW", "methods_and_checks": ["Each value is from VASP's force constants in that method, our T-matrix for one defect, and phono3py's Boltzmann equation, with our own sum over the three lowest branches. HSE06 and PBEsol take part of their force constants from r²SCAN, so the three aren't independent. Scattering by free carriers is left out, and for dopants that give them the measured added resistivity is typically four times r²SCAN's. For other impurities r²SCAN's is typically off by a factor of 1.6, either way. Both missed our pass mark of 1.5. Defects nearly always lower the conductivity, so the tally of signs says little here."], "members": [{"member": "a vacancy, at 4i (0.1647, 0, 0.6094)", "r²SCAN": 13.2, "HSE06": 12.2, "PBEsol": 15.0}, {"member": "a vacancy, at 4i (0.1733, 0, 0.0629)", "r²SCAN": 11.6, "HSE06": 11.0, "PBEsol": 12.4}, {"member": "a vacancy, at 4i (0.4963, 0, 0.7561)", "r²SCAN": 6.14, "HSE06": 5.89, "PBEsol": 6.7}, {"member": "C", "note": "It's at 4i (0.4963, 0, 0.7561). In r²SCAN the guest has moved 0.6 Å off the site of the O that it replaces, so it isn't a plain substitution.", "r²SCAN": 6.48, "HSE06": 6.53, "PBEsol": 7.25}, {"member": "N", "note": "It's at 4i (0.4963, 0, 0.7561).", "r²SCAN": 1.09, "HSE06": 0.989, "PBEsol": 1.59}, {"member": "Si", "note": "It's at 4i (0.4963, 0, 0.7561). In r²SCAN the guest has moved 0.7 Å off the site of the O that it replaces, so it isn't a plain substitution.", "r²SCAN": 14.1, "HSE06": 14.7, "PBEsol": 16.3}, {"member": "S", "note": "It's at 4i (0.1647, 0, 0.6094).", "r²SCAN": 3.93, "HSE06": 4.29, "PBEsol": 4.15}, {"member": "Se", "note": "It's at 4i (0.1647, 0, 0.6094).", "r²SCAN": 7.65, "HSE06": 8.26, "PBEsol": 8.17}], "agreement": {"all methods": {"on_each_member's_sign": {"agree": 8, "disagree": 0}, "on_each_pair's_order": {"agree": 28, "disagree": 0}}, "HSE06 against r²SCAN": {"on_each_member's_sign": {"agree": 8, "disagree": 0}, "on_each_pair's_order": {"agree": 28, "disagree": 0}, "mean_difference": -0.0414, "mean_absolute_difference_as_percent_of_the_mean_size": 5.6, "mean_absolute_difference_in_changes_between_members_as_percent_of_their_mean_size": 12.4}, "PBEsol against r²SCAN": {"on_each_member's_sign": {"agree": 8, "disagree": 0}, "on_each_pair's_order": {"agree": 28, "disagree": 0}, "mean_difference": 0.921, "mean_absolute_difference_as_percent_of_the_mean_size": 11.5, "mean_absolute_difference_in_changes_between_members_as_percent_of_their_mean_size": 13.8}}}, {"quantity": "the fall in the conductivity, as a mean over directions, at 300 K with 1e20 defects per cm³, in per cent", "methods_and_checks": ["Each value is from VASP's force constants in that method, our T-matrix for one defect, and phono3py's Boltzmann equation, with our own sum over the three lowest branches. HSE06 and PBEsol take part of their force constants from r²SCAN, so the three aren't independent. Scattering by free carriers is left out, and for dopants that give them the measured added resistivity is typically four times r²SCAN's. For other impurities r²SCAN's is typically off by a factor of 1.6, either way. Both missed our pass mark of 1.5. Defects nearly always lower the conductivity, so the tally of signs says little here."], "members": [{"member": "a vacancy, at 4i (0.1647, 0, 0.6094)", "r²SCAN": 20.1, "HSE06": 16.7, "PBEsol": 20.5}, {"member": "a vacancy, at 4i (0.1733, 0, 0.0629)", "r²SCAN": 18.1, "HSE06": 15.3, "PBEsol": 17.6}, {"member": "a vacancy, at 4i (0.4963, 0, 0.7561)", "r²SCAN": 10.5, "HSE06": 8.8, "PBEsol": 10.3}, {"member": "C", "note": "It's at 4i (0.4963, 0, 0.7561). In r²SCAN the guest has moved 0.6 Å off the site of the O that it replaces, so it isn't a plain substitution.", "r²SCAN": 11.0, "HSE06": 9.7, "PBEsol": 11.1}, {"member": "N", "note": "It's at 4i (0.4963, 0, 0.7561).", "r²SCAN": 2.0, "HSE06": 1.6, "PBEsol": 2.7}, {"member": "Si", "note": "It's at 4i (0.4963, 0, 0.7561). In r²SCAN the guest has moved 0.7 Å off the site of the O that it replaces, so it isn't a plain substitution.", "r²SCAN": 21.2, "HSE06": 19.5, "PBEsol": 21.9}, {"member": "S", "note": "It's at 4i (0.1647, 0, 0.6094).", "r²SCAN": 7.0, "HSE06": 6.6, "PBEsol": 6.7}, {"member": "Se", "note": "It's at 4i (0.1647, 0, 0.6094).", "r²SCAN": 12.7, "HSE06": 11.9, "PBEsol": 12.3}], "agreement": {"margin": 1.0, "all methods": {"on_each_member's_sign": {"agree": 8, "disagree": 0}, "on_each_pair's_order": {"agree": 27, "disagree": 0, "too_close_to_tell": 1}}, "HSE06 against r²SCAN": {"on_each_member's_sign": {"agree": 8, "disagree": 0}, "on_each_pair's_order": {"agree": 27, "disagree": 0, "too_close_to_tell": 1}, "mean_difference": -1.56, "mean_absolute_difference_as_percent_of_the_mean_size": 12.2, "mean_absolute_difference_in_changes_between_members_as_percent_of_their_mean_size": 16.1}, "PBEsol against r²SCAN": {"on_each_member's_sign": {"agree": 8, "disagree": 0}, "on_each_pair's_order": {"agree": 27, "disagree": 0, "too_close_to_tell": 1}, "mean_difference": 0.0625, "mean_absolute_difference_as_percent_of_the_mean_size": 3.2, "mean_absolute_difference_in_changes_between_members_as_percent_of_their_mean_size": 7.3}}}, {"quantity": "the guest's mean stiffness against being moved alone, as a change in per cent from that of the atom that it replaces", "methods_and_checks": ["Each value is from VASP's force constants in that method, our T-matrix for one defect, and phono3py's Boltzmann equation, with our own sum over the three lowest branches. HSE06 and PBEsol take part of their force constants from r²SCAN, so the three aren't independent. Scattering by free carriers is left out, and for dopants that give them the measured added resistivity is typically four times r²SCAN's. For other impurities r²SCAN's is typically off by a factor of 1.6, either way. Both missed our pass mark of 1.5."], "members": [{"member": "C", "note": "It's at 4i (0.4963, 0, 0.7561). In r²SCAN the guest has moved 0.6 Å off the site of the O that it replaces, so it isn't a plain substitution.", "r²SCAN": 24.0, "HSE06": 32.0, "PBEsol": 34.0}, {"member": "N", "note": "It's at 4i (0.4963, 0, 0.7561).", "r²SCAN": 4.0, "HSE06": 5.0, "PBEsol": 7.0}, {"member": "Si", "note": "It's at 4i (0.4963, 0, 0.7561). In r²SCAN the guest has moved 0.7 Å off the site of the O that it replaces, so it isn't a plain substitution.", "r²SCAN": 29.0, "HSE06": 31.0, "PBEsol": 28.0}, {"member": "S", "note": "It's at 4i (0.1647, 0, 0.6094).", "r²SCAN": -1.0, "HSE06": -1.0, "PBEsol": 0.0}, {"member": "Se", "note": "It's at 4i (0.1647, 0, 0.6094).", "r²SCAN": 2.0, "HSE06": 2.0, "PBEsol": 3.0}], "agreement": {"margin": 2.0, "all methods": {"on_each_member's_sign": {"agree": 3, "disagree": 0, "too_close_to_tell": 2}, "on_each_pair's_order": {"agree": 8, "disagree": 1, "too_close_to_tell": 1}}, "HSE06 against r²SCAN": {"on_each_member's_sign": {"agree": 3, "disagree": 0, "too_close_to_tell": 2}, "on_each_pair's_order": {"agree": 8, "disagree": 0, "too_close_to_tell": 2}, "mean_difference": 2.2, "mean_absolute_difference_as_percent_of_the_mean_size": 18.3, "mean_absolute_difference_in_changes_between_members_as_percent_of_their_mean_size": 22.0}, "PBEsol against r²SCAN": {"on_each_member's_sign": {"agree": 3, "disagree": 0, "too_close_to_tell": 2}, "on_each_pair's_order": {"agree": 8, "disagree": 1, "too_close_to_tell": 1}, "mean_difference": 2.8, "mean_absolute_difference_as_percent_of_the_mean_size": 26.7, "mean_absolute_difference_in_changes_between_members_as_percent_of_their_mean_size": 29.3}}}]}